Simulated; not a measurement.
{"formula": "Hf2N2Se", "space_group": "P-3m1", "property": "Bader charges", "method": {"name": "r²SCAN, with Bader's analysis of the density", "program": "our DFT code", "known_error": "In our tests on over 100 crystals, our DFT code's and VASP's mean charges of an element differed by 0.01 e in the median, and by about 0.3 e at most, in perchlorates, where our DFT code's match a calculation with all the electrons."}, "notes": ["A Bader charge is not an oxidation state: in a salt it's usually smaller, and in an alloy it also counts how the atoms share the space.", "Our own script averages the atoms' charges, and gives any maximum of the density on a bond between two like atoms of a non-metal or metalloid to those atoms.", "The values leave out spin–orbit coupling."], "caution": "The crystal's structure or ground state is in some doubt; see the notes after the results.", "values": {"mean_charges_e": {"Hf": 2.36, "N": -1.75, "Se": -1.24}, "mean_basin_volumes_Å3": {"Hf": 11.4, "N": 13.3, "Se": 25.6}}, "structure": {"cell": {"a": 3.611, "c": 6.631}, "sites": [["Hf", "2d", "1/3", "2/3", 0.3049], ["N", "2d", "1/3", "2/3", 0.6308], ["Se", "1a", 0, 0, 0]], "relaxed_in": "r²SCAN", "starting_structure": "a calculated one from the Materials Project"}, "ground_state": {"method": "r²SCAN", "program": "our DFT code", "energy_above_hull_meV_per_atom": 14, "magnetic_order": "none"}, "notes_on_the_results": {"notes": ["The remaining notes are on the crystal's structure and ground state.", "The crystal lies 14 meV per atom above another structure of this formula, one built by analogy with a form of Zr₂N₂Se, in space group P6_3/mmc.", "At its size, the gap in r²SCAN is typically 20 to 40% too narrow, by our tests, and can be under half the real one."]}, "run_times": {"this_property": ["Our DFT code, r²SCAN single point with Bader charges (5 atoms, 576 k-points): 9 s on 4 vCPUs (AMD EPYC)."]}}